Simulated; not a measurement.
{"formula": "Hf", "space_group": "P6_3/mmc", "property": "the elastic constants, and the bulk, shear and Young's moduli", "method": {"name": "small strains, starting from the crystal as relaxed in r²SCAN+rVV10", "program": "our DFT code", "run_in": "r²SCAN+rVV10", "as_run": ["Our DFT code strained the relaxed crystal, in r²SCAN+rVV10."], "in_general": "The cell is strained slightly along each independent direction, its atoms are relaxed, and the elastic constants are read from the stresses, in the ground state's own method and magnetic order. The moduli are Hill's means for a dense polycrystal at 0 K. They say how a perfect crystal gives at first, and nothing of when it yields or breaks. Our DFT code, VASP or ABINIT gives the forces and stresses, and our own scripts fit the constants to them. Outside our DFT code they also relax the atoms, and they correct VASP's stress for its cutoff."}, "notes": ["Our DFT code strained the relaxed crystal, in r²SCAN+rVV10."], "structure": {"cell": {"a": 3.186, "c": 5.028}, "sites": [["Hf", "2c", "1/3", "2/3", 0.25]], "relaxed_in": "r²SCAN+rVV10", "starting_structure": "a measured one from the Crystallography Open Database"}, "values": {"bulk_modulus_in_GPa": 113, "shear_modulus_in_GPa": 63, "Young's_modulus_in_GPa": 159}, "notes_on_the_results": {"notes": ["Elastic constants in GPa (atoms relaxed under strains of about 2%, x along a and y in the plane of a and b): C₁₁ = 196, C₁₂ = 73.8, C₁₃ = 66.7, C₃₃ = 208, C₄₄ = 61.4.", "A polycrystal, by Hill's mean: bulk modulus 113 GPa, shear modulus 62.8 GPa, Young's modulus 159 GPa, Poisson's ratio 0.26."]}, "run_times": {"this_calculation": ["Our DFT code, r²SCAN+rVV10 relaxation in a fixed cell for the elastic constants, 4 runs (2 atoms, 10,816 k-points): from 6 s (1 step) to 1.8 min (3 steps) on 16 vCPUs, summing to 2.9 min."]}}